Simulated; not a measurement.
{"formula": "CrRuAs2", "space_group": "Pmn2_1", "property": "electric field gradients and quadrupole couplings", "method": {"name": "r²SCAN", "program": "dft", "known_error": "In our tests on 74 crystals, none a known magnet or with a U, 83 quadrupole couplings lay typically 10% from the measured ones, but small ones can be far off, and in four salts with nearly degenerate d orbitals Fe's Mössbauer splittings were mostly 1.6 to 3 times too large."}, "notes": ["The gradients are for atoms at rest. Vzz is the tensor's principal value of largest size. A coupling is the size of eQVzz/h, for the isotope's tabulated quadrupole moment Q (Stone, IAEA, INDC(NDS)-0833, 2021). A site's number counts its element's sites in the structure's order.", "The gradients are those of the magnetic state, whose order, uneven filling of the orbitals or slight distortion can give a site a gradient or an asymmetry that the structure's symmetry forbids. Where it makes a site's atoms differ, the largest is given. An NQR line leaves out the hyperfine field of that order, which would split it.", "The remaining notes are on the crystal's structure and ground state.", "r²SCAN puts the magnetic metals Cr, Fe and Co too low in energy beside many of their compounds, so one that has been made can seem unstable, most of all where that element is among its competing phases.", "r²SCAN can give a metal moments that are too large, or that the real one lacks, and can choose the wrong order."], "caution": "Some of these results are doubtful; see the notes after them.", "values": {"sites": {"Cr": {"Vzz_1e21_V_per_m2": 2.61, "asymmetry": 0.82, "isotope": "53Cr", "quadrupole_coupling_size_MHz": 9.45, "highest_NQR_line_MHz": 5.23}, "Ru": {"Vzz_1e21_V_per_m2": -1.97, "asymmetry": 0.99, "isotope": "101Ru", "quadrupole_coupling_size_MHz": 22.0, "highest_NQR_line_MHz": 5.82}, "As1": {"Vzz_1e21_V_per_m2": -5.44, "asymmetry": 0.39, "Vzz_axis": "at 26° to its shortest bond (to Ru)", "isotope": "75As", "quadrupole_coupling_size_MHz": 40.9, "highest_NQR_line_MHz": 21.0}, "As2": {"Vzz_1e21_V_per_m2": 12.5, "asymmetry": 0.93, "Vzz_axis": "at 86° to its shortest bond (to Cr)", "isotope": "75As", "quadrupole_coupling_size_MHz": 93.9, "highest_NQR_line_MHz": 53.3}}}, "structure": {"cell": {"a": 3.615, "b": 5.579, "c": 6.176}, "sites": [["Cr", "2a", 0, 0.244, 0], ["Ru", "2a", 0, 0.7493, 0.0954], ["As", "2a", 0, 0.0602, 0.3801], ["As", "2a", 0, 0.5474, 0.7142]], "relaxed_in": "r²SCAN", "starting_structure": "a calculated one from the Open Quantum Materials Database"}, "ground_state": {"method": "r²SCAN", "program": "dft", "energy_above_hull_meV_per_atom": 29, "magnetic_order": "ferromagnetic"}, "notes_on_the_results": {"notes": ["By Löwdin's projections, As1's p orbital along the axis of Vzz holds 1.22 electrons, and the two across it 1.16 each on average; As2's p orbital along the axis of Vzz holds 1.08 electrons, and the two across it 1.25 each on average. These counts move charge from anions to cations, so they compare only between sites with like neighbours, and to about 0.03 electron. In our tests an imbalance of under 0.2 electron followed the gradient poorly.", "At Cr and Ru, a coarser mesh of k-points may change the gradient by up to a quarter, or by 0.04 × 10²¹ V/m² where it is small.", "Where the asymmetry is near 1, Vzz's sign and axis say little."]}, "run_times": {"this_property": ["r²SCAN single point with electric field gradients, 2 runs (8 atoms, spin-polarised): 82 s (1,456 k-points) and 2.5 min (3,168 k-points) on 16 vCPUs (AMD EPYC).", "r²SCAN single point (8 atoms, 672 k-points, spin-polarised): 61 s on 16 vCPUs (AMD EPYC).", "Together these used 79 vCPU-minutes."]}}